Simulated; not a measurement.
{"formula": "Sr2ScNpO6", "space_group": "P2_1/c", "property": "band gap", "method": {"name": "HSE06, without phonons or spin–orbit coupling", "program": "dft", "known_error": "We have no test on such magnets, and in our tests on four magnetic dioxides of actinides HSE06 missed the measured gap by 0.3 eV on average."}, "notes": ["Whether the gap is direct is judged in the zone of the magnetic cell, which is twice as large as the crystal's primitive cell and folds its bands.", "Spin–orbit coupling, which is left out, splits a partly filled f shell, and may change this gap markedly.", "The remaining notes are on the crystal's structure and ground state.", "A partly filled 5f shell has several states in r²SCAN, and a calculation can end in one that is up to 0.1 eV per atom above the lowest, with another gap and another ranking of the magnetic orders.", "The ground state's moments on neptunium are the spins alone, without the orbital moments that spin–orbit coupling brings. The real moments on neptunium, and their order, may be quite different, or they may vanish.", "r²SCAN puts the filled 5f levels of neptunium too high and the empty ones too low, so the real gap may be much wider than r²SCAN's, as it was by 1.5 to 2 eV in our tests of three dioxides.", "r²SCAN can choose the wrong magnetic order, or give one to a crystal that really has none."], "structure": {"cell": {"a": 5.852, "b": 5.884, "c": 10.143, "beta": 125.41}, "sites": [["Sr", "4e", 0.2423, 0.0355, 0.7493], ["Sc", "2a", 0, 0, 0], ["Np", "2d", 0.5, 0, 0.5], ["O", "4e", 0.1671, 0.2107, 0.4588], ["O", "4e", 0.2431, 0.7104, 0.4567], ["O", "4e", 0.3312, 0.0228, 0.2488]], "relaxed_in": "r²SCAN", "starting_structure": "a calculated one from the Alexandria database"}, "values": {"band_gap_eV": 3.02, "gap_type": "direct", "least_direct_gap_eV": 3.02, "band_gap_with_spin_orbit_eV": null}, "ground_state": {"method": "r²SCAN", "program": "dft", "energy_above_hull_meV_per_atom": 0, "band_gap_eV": 1.03, "band_gap_with_spin_orbit_eV": 0.96, "magnetic_order": "antiferromagnetic"}, "notes_on_the_results": {"notes": ["HSE06 with spin–orbit coupling isn't set up here for magnets. The change that the coupling makes in r²SCAN would leave a gap of 2.95 eV, but what it does to this partly filled shell there needn't hold in HSE06."]}, "run_times": {"this_property": ["HSE06 single point with band energies, 2 runs (40 atoms, 12 k-points, bands at 4 k-points, spin-polarised): 28 to 47 min each on 32 vCPUs.", "PBEsol+U single point, 2 runs (40 atoms, 9 k-points, spin-polarised): 25 to 58 s each on 4 vCPUs (AMD EPYC).", "PBEsol+U search for the lowest filling of the orbitals (40 atoms, 9 k-points, spin-polarised, light settings): 4.4 min on 4 vCPUs (Intel Xeon).", "Together these used 40 vCPU-hours."]}}